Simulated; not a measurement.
{"material": "amorphous SiO₂/largely crystalline HfO₂ with an oxide layer of 50% C and 50% Gd", "family": "dipole layers between amorphous silica and largely crystalline hafnia", "design": {"dopant": "Gd", "codopant": "C", "share": 50}, "added_cations_1e14_per_cm2": {"C": 3.63, "Gd": 3.63}, "method": "Learned potentials made this structure. NEP89 quenched the two films, and PET-MAD relaxed them, and then, with every mass set to 25 u, melted the middle of the stack at 5000 K, held it at 3200 K for 4.5 ps, cooled it to 1400 K in 9 ps and then to 100 K, and relaxed it. r²SCAN in VASP at 420 eV (PAW, Γ point, dipole correction) then relaxed it for up to 12 steps, towards 0.12 eV/Å. Atoms tagged 0 stayed where the potentials put them, and those tagged 2 moved as one body. A threshold shift is the vacuum step of a blank, which is the same stack with a layer of HfO₂, less this stack's. The learned potential is poor for open 4f shells, so it melted Y in place of Gd, and only the DFT relaxation tells the two apart. There Gd is trivalent, with its 4f electrons held in the core, so their levels are left out of the gap. In trials with C alone, no chain of bonds joined the silica to the hafnia in 12 of 16 cells. The shift of such a cell is that of two separate faces with the oxide between them, and not of a bonded gate stack. About half of the carbon was free CO₂. Our DFT code has no PAW file of Eu, Gd or Yb with 4f in the core, so VASP calculated these cells. The undoped ones are our DFT code's.", "check_against_measurements": "This method missed its check: for six elements, differences between mean shifts were 0.32 V off, where 0.25 was allowed and predicting no change gives 0.44. That supports a large change's direction, and not its size. The other quantities are unchecked. No measured shift was compared for C. Measured with Gd alone, in other stacks: about −0.35 V from a cap of unknown dose, though +0.11 V without the gate's silicon overlayer (Caraveo-Frescas et al., Applied Physics Letters, 2012).", "limits": "There is no silicon channel, gate metal or fixed charge, and the layer was put at the interface by hand. The potentials have no explicit long-range electrostatics. PET-MAD's energies favour large dipoles more than r²SCAN's do, so it probably exaggerates differences between layers. The slab's free faces can set its gap. The melt's height is fixed by an assumed volume for each oxide, which the added thickness mostly repeats.", "note": "This is one small glass. Its step scatters from glass to glass by 0.6 to 1.2 V, depending on the layer, so only the mean of many is a prediction. A state's shares are of its weight inside VASP's PAW spheres, and another division would give other shares.", "zero_of_the_shifts": "The blank only adds HfO₂ to HfO₂, which should shift nothing, yet its vacuum step lies 0.26 ± 0.05 V from that of the stack with no layer, for an unknown cause. So the zero of these shifts is unsure by about that much, and those from the blank were mostly more negative than the measured ones.", "threshold_shift_of_all_cells_V": {"mean": -0.53, "standard_error": 0.09, "cells": 125, "mean_from_the_stack_with_no_layer": -0.276}, "r2SCAN": {"vacuum_step_hafnia_less_silica_eV": -2.007, "slab_gap_eV": 3.483, "highest_filled_state_shares": {"Si": 0.01, "O": 0.95, "Hf": 0.0, "C": 0.0, "Gd": 0.04}, "lowest_empty_state_shares": {"Si": 0.0, "O": 0.14, "Hf": 0.86, "C": 0.0, "Gd": 0.0}, "threshold_shift_V": 0.141, "largest_force_left_eV_per_angstrom": 0.336, "dopants": {"C": {"effective_coordination_number": 2.48, "oxygen_bond_angstrom": 1.224, "share_of_its_oxygens_on_Si": 0.1, "share_of_its_oxygens_on_Hf": 0.3}, "Gd": {"effective_coordination_number": 4.68, "oxygen_bond_angstrom": 2.256, "share_of_its_oxygens_on_Si": 0.57, "share_of_its_oxygens_on_Hf": 0.38}}, "Si_O_Si_bridges": 42, "oxygens_on_one_Si": 13, "O_O_bonds": 0}, "structure_from_the_learned_potentials": {"cell_angstrom": [10.5, 10.5, 30.0], "elements": "Si O O O O Si O Si O O O O O O O O Si O O O O Si Si O Si Si Si Si O O O O O O O O O Si O O O Si Si O O O Si O Si Si Si Si O O Si O O O O O O O Si Si O O Si Si O Si O O O O O O O Hf O O O O O O Hf Hf Hf Hf Hf Hf Hf O O Hf Hf Hf Hf Hf Hf Hf Hf Hf Hf O O O O O Hf O O O Hf O O Hf O O O O O O O O O O O O O Hf O O Hf O O O O O Hf O O O O O O O O C O C Gd O O O C Gd O O O Gd O Gd O O O C", "tags": "0000011001100101111111111000100010000001101111100111010010010100111111102211121211121211122221211111122122122111212211122212221222112222111221121111111111111111111111", "positions_angstrom": [[9.438, 1.567, 7.433], [3.667, 6.087, 7.592], [10.252, 8.343, 5.812], [7.912, 2.169, 7.586], [0.241, 3.894, 8.714], [3.983, 5.001, 17.53], [1.05, 9.788, 16.113], [0.986, 3.529, 7.341], [6.335, 0.138, 7.347], [6.527, 6.649, 15.044], [2.146, 7.512, 12.691], [3.45, 8.221, 9.116], [4.907, 9.695, 5.455], [8.546, 0.425, 10.455], [9.073, 8.654, 8.312], [8.497, 3.95, 9.956], [10.186, 4.484, 12.689], [3.375, 5.636, 13.278], [10.5, 5.116, 11.19], [4.747, 9.39, 13.36], [3.413, 10.484, 15.333], [6.498, 5.065, 15.466], [7.616, 3.93, 11.303], [2.537, 5.558, 17.091], [9.866, 4.804, 9.709], [6.342, 1.71, 7.702], [2.511, 9.424, 8.526], [1.383, 8.343, 6.016], [5.331, 1.345, 14.046], [2.467, 2.821, 7.463], [5.47, 8.047, 7.396], [5.261, 2.635, 6.886], [5.486, 6.45, 9.421], [9.355, 0.16, 6.652], [1.267, 4.969, 6.666], [10.402, 2.577, 6.577], [9.43, 6.233, 9.052], [3.481, 10.419, 5.867], [10.253, 1.352, 8.827], [1.526, 10.205, 9.542], [5.578, 7.699, 11.69], [2.72, 5.62, 6.346], [4.876, 10.443, 14.614], [6.63, 5.198, 11.322], [6.119, 10.363, 11.267], [5.23, 4.833, 16.568], [0.248, 1.525, 12.957], [7.583, 8.795, 6.067], [6.082, 9.27, 6.532], [7.022, 1.01, 10.562], [1.942, 0.592, 15.51], [9.135, 7.757, 9.621], [2.229, 6.995, 5.582], [3.564, 3.664, 10.416], [9.071, 9.065, 6.723], [2.196, 9.582, 5.297], [0.389, 0.608, 11.574], [1.453, 8.596, 7.622], [3.56, 4.339, 5.679], [7.776, 7.499, 10.459], [3.37, 10.364, 7.508], [7.418, 9.025, 13.1], [4.518, 7.212, 8.405], [3.714, 2.834, 6.366], [6.992, 2.419, 11.522], [8.595, 4.009, 12.609], [5.98, 9.132, 12.361], [6.377, 6.69, 10.739], [1.303, 0.959, 14.056], [10.447, 0.151, 10.027], [6.157, 1.646, 9.322], [3.457, 1.497, 5.436], [0.228, 9.854, 22.676], [3.732, 2.08, 22.885], [2.089, 3.52, 20.955], [9.112, 5.91, 20.577], [1.841, 1.658, 16.684], [7.231, 0.608, 24.265], [6.861, 1.241, 20.105], [7.227, 9.853, 22.678], [7.144, 6.312, 19.082], [5.438, 6.09, 20.966], [0.085, 3.16, 19.09], [5.479, 7.014, 24.696], [7.228, 4.975, 20.594], [3.73, 0.606, 24.264], [8.954, 7.324, 18.999], [5.506, 7.527, 19.296], [8.799, 2.254, 19.512], [1.979, 8.445, 23.161], [8.98, 3.198, 23.181], [8.978, 4.572, 24.65], [1.98, 1.758, 24.7], [6.79, 8.147, 16.237], [5.48, 8.444, 23.161], [0.267, 4.708, 20.41], [3.47, 9.852, 20.437], [7.417, 9.924, 20.568], [5.561, 2.347, 19.089], [3.762, 4.843, 20.611], [1.845, 7.035, 18.407], [7.228, 5.864, 24.275], [3.729, 5.865, 24.275], [5.453, 9.014, 20.863], [8.978, 7.013, 24.696], [5.478, 9.819, 24.628], [5.99, 9.806, 15.611], [1.977, 4.572, 24.65], [5.48, 3.196, 23.182], [0.954, 7.599, 16.313], [5.332, 3.475, 20.9], [1.936, 5.932, 20.125], [0.229, 5.864, 24.274], [4.109, 1.007, 19.415], [3.727, 4.604, 22.696], [0.23, 0.608, 24.264], [8.962, 8.545, 20.983], [3.31, 1.57, 11.376], [10.021, 8.849, 10.54], [0.228, 4.606, 22.694], [5.479, 4.572, 24.649], [7.23, 4.606, 22.695], [3.851, 3.605, 18.501], [0.23, 2.082, 22.885], [8.982, 9.817, 24.629], [1.978, 7.014, 24.694], [1.956, 8.655, 21.163], [3.729, 7.328, 22.879], [0.228, 7.327, 22.877], [8.98, 8.443, 23.161], [8.952, 3.473, 21.124], [9.274, 0.525, 20.412], [1.981, 3.196, 23.181], [8.98, 1.756, 24.703], [7.229, 7.327, 22.878], [7.231, 2.082, 22.886], [7.883, 1.404, 15.722], [10.475, 5.921, 18.357], [0.279, 9.64, 20.562], [5.482, 1.757, 24.703], [1.98, 9.819, 24.629], [1.69, 0.418, 19.991], [6.218, 4.114, 14.237], [3.724, 9.853, 22.676], [0.53, 3.084, 12.724], [6.347, 1.727, 17.305], [0.298, 8.403, 18.977], [3.443, 2.616, 10.9], [5.35, 7.684, 17.362], [2.768, 6.577, 12.986], [9.384, 9.473, 12.726], [7.295, 8.834, 18.93], [9.249, 1.091, 13.387], [8.644, 7.539, 16.964], [7.558, 1.463, 16.91], [7.163, 2.299, 13.888], [10.369, 8.577, 14.632], [8.476, 1.244, 17.793], [3.4, 8.409, 19.068], [9.774, 5.844, 16.033], [10.383, 5.391, 13.965], [2.083, 2.134, 18.736], [4.217, 5.941, 18.857], [7.958, 4.746, 16.123], [7.279, 3.6, 19.107], [0.622, 8.645, 15.651]]}, "structure_after_r2SCAN": {"cell_angstrom": [10.5, 10.5, 30.0], "elements": "Si O O O O Si O Si O O O O O O O O Si O O O O Si Si O Si Si Si Si O O O O O O O O O Si O O O Si Si O O O Si O Si Si Si Si O O Si O O O O O O O Si Si O O Si Si O Si O O O O O O O Hf O O O O O O Hf Hf Hf Hf Hf Hf Hf O O Hf Hf Hf Hf Hf Hf Hf Hf Hf Hf O O O O O Hf O O O Hf O O Hf O O O O O O O O O O O O O Hf O O Hf O O O O O Hf O O O O O O O O C O C Gd O O O C Gd O O O Gd O Gd O O O C", "tags": "0000011001100101111111111000100010000001101111100111010010010100111111102211121211121211122221211111122122122111212211122212221222112222111221121111111111111111111111", "positions_angstrom": [[9.438, 1.567, 7.433], [3.667, 6.087, 7.592], [10.252, 8.343, 5.812], [7.912, 2.169, 7.586], [0.241, 3.894, 8.714], [3.7, 5.126, 17.5], [0.92, 9.894, 16.17], [0.986, 3.529, 7.341], [6.335, 0.138, 7.347], [6.4, 6.74, 15.137], [1.344, 8.31, 12.646], [3.45, 8.221, 9.116], [4.907, 9.695, 5.455], [8.488, 0.442, 10.452], [9.073, 8.654, 8.312], [8.5, 3.948, 9.958], [10.138, 4.551, 12.7], [2.867, 6.586, 13.029], [10.479, 5.144, 11.192], [4.662, 9.409, 13.337], [3.289, 10.506, 15.307], [6.303, 5.146, 15.51], [7.596, 3.945, 11.286], [2.212, 5.591, 17.071], [9.863, 4.806, 9.703], [6.342, 1.71, 7.702], [2.511, 9.424, 8.526], [1.383, 8.343, 6.016], [5.225, 1.368, 14.003], [2.467, 2.821, 7.463], [5.47, 8.047, 7.396], [5.261, 2.635, 6.886], [5.499, 6.465, 9.417], [9.355, 0.16, 6.652], [1.267, 4.969, 6.666], [10.402, 2.577, 6.577], [9.43, 6.233, 9.052], [3.481, 10.419, 5.867], [10.253, 1.352, 8.827], [1.536, 10.195, 9.562], [5.576, 7.728, 11.681], [2.72, 5.62, 6.346], [4.752, 10.476, 14.584], [6.616, 5.215, 11.314], [6.048, 10.395, 11.264], [4.991, 4.952, 16.592], [0.183, 1.593, 12.935], [7.583, 8.795, 6.067], [6.082, 9.27, 6.532], [6.981, 1.027, 10.564], [1.833, 0.649, 15.481], [9.135, 7.767, 9.62], [2.229, 6.995, 5.582], [3.475, 4.037, 10.381], [9.071, 9.065, 6.723], [2.196, 9.582, 5.297], [0.338, 0.711, 11.541], [1.453, 8.596, 7.622], [3.56, 4.339, 5.679], [7.787, 7.5, 10.474], [3.37, 10.364, 7.508], [7.351, 9.082, 13.121], [4.518, 7.212, 8.405], [3.714, 2.834, 6.366], [6.958, 2.448, 11.513], [8.553, 4.059, 12.608], [5.927, 9.168, 12.359], [6.372, 6.711, 10.742], [1.215, 0.948, 14.013], [10.455, 0.158, 10.019], [6.13, 1.663, 9.314], [3.457, 1.497, 5.436], [-0.077, 10.028, 22.621], [3.427, 2.255, 22.83], [1.786, 3.65, 20.916], [8.8, 6.022, 20.569], [1.737, 1.782, 16.592], [6.926, 0.782, 24.21], [6.571, 1.372, 20.112], [6.922, 10.028, 22.623], [6.848, 6.446, 19.083], [5.106, 6.207, 20.891], [-0.226, 3.264, 19.072], [5.174, 7.189, 24.641], [6.916, 5.087, 20.548], [3.425, 0.781, 24.209], [8.698, 7.423, 19.026], [5.198, 7.649, 19.273], [8.508, 2.367, 19.514], [1.674, 8.62, 23.106], [8.674, 3.373, 23.126], [8.672, 4.747, 24.595], [1.675, 1.932, 24.645], [6.595, 8.236, 16.344], [5.174, 8.619, 23.106], [-0.034, 4.844, 20.355], [3.176, 10.003, 20.397], [7.123, 10.045, 20.507], [5.291, 2.463, 19.081], [3.45, 4.968, 20.569], [1.629, 7.126, 18.439], [6.923, 6.039, 24.22], [3.423, 6.039, 24.22], [5.164, 9.148, 20.822], [8.673, 7.188, 24.641], [5.172, 9.993, 24.573], [5.841, 9.862, 15.623], [1.672, 4.747, 24.594], [5.175, 3.371, 23.126], [0.758, 7.712, 16.464], [5.06, 3.611, 20.879], [1.651, 6.066, 20.185], [-0.076, 6.038, 24.219], [3.827, 1.149, 19.399], [3.422, 4.779, 22.64], [-0.075, 0.782, 24.209], [8.663, 8.682, 20.936], [3.216, 1.948, 11.392], [9.999, 8.896, 10.52], [-0.077, 4.78, 22.639], [5.174, 4.747, 24.594], [6.924, 4.781, 22.64], [3.622, 3.766, 18.536], [-0.076, 2.257, 22.83], [8.677, 9.992, 24.574], [1.673, 7.188, 24.639], [1.665, 8.826, 21.127], [3.424, 7.503, 22.824], [-0.077, 7.502, 22.822], [8.674, 8.618, 23.106], [8.64, 3.613, 21.086], [8.972, 0.642, 20.402], [1.676, 3.371, 23.126], [8.675, 1.931, 24.648], [6.924, 7.502, 22.823], [6.926, 2.257, 22.831], [7.682, 1.433, 15.762], [10.238, 5.993, 18.438], [-0.009, 9.779, 20.518], [5.177, 1.932, 24.648], [1.675, 9.994, 24.574], [1.396, 0.533, 19.908], [6.024, 4.222, 14.258], [3.419, 10.027, 22.621], [0.491, 3.162, 12.792], [6.094, 1.789, 17.315], [0.04, 8.472, 19.008], [3.348, 2.993, 10.89], [5.063, 7.758, 17.343], [2.113, 7.442, 12.838], [9.342, 9.526, 12.754], [7.001, 8.95, 18.866], [9.186, 1.178, 13.387], [8.445, 7.579, 17.016], [7.312, 1.502, 16.943], [7.043, 2.403, 13.914], [10.09, 8.664, 14.838], [8.205, 1.272, 17.859], [3.125, 8.564, 19.05], [9.605, 5.885, 16.057], [10.282, 5.519, 13.946], [1.796, 2.279, 18.675], [3.8, 6.139, 18.81], [7.757, 4.776, 16.172], [6.994, 3.712, 19.069], [0.409, 8.753, 15.79]]}, "run_times": ["melt and quench of 2 cells with the learned potential PET-MAD, 64 runs (166 atoms): 3,452 to 7,091 s each on 4 vCPUs (AMD EPYC).", "r²SCAN relaxation in VASP, 126 runs (166 atoms): 1,033 to 8,499 s each on 16 vCPUs (AMD EPYC, Intel Xeon).", "HSE06 single point in VASP, 4 runs (166 atoms): 1,476 to 3,916 s each on 16 vCPUs (AMD EPYC)."]}